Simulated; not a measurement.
{"formula": "Hf3NiIr2GaAl2", "space_group": "Amm2", "property": "Bader charges", "method": {"name": "r²SCAN, with Bader's analysis of the density", "program": "our DFT code", "known_error": "In our tests on over 100 crystals, our DFT code's and VASP's mean charges of an element differed by 0.01 e in the median, and by about 0.3 e at most, in perchlorates, where our DFT code's match a calculation with all the electrons."}, "notes": ["A Bader charge is not an oxidation state: in a salt it's usually smaller, and in an alloy it also counts how the atoms share the space.", "Our own script averages the atoms' charges, and gives any maximum of the density on a bond between two like atoms of a non-metal or metalloid to those atoms.", "Electrons between the atoms, as in an electride, count as an atom's unless the density has a maximum there.", "The values leave out spin–orbit coupling."], "values": {"mean_charges_e": {"Hf": 1.68, "Ni": -2.29, "Ir": -2.7, "Ga": -0.19, "Al": 1.42}, "mean_basin_volumes_Å3": {"Hf": 13.2, "Ni": 21.3, "Ir": 26.5, "Ga": 15.8, "Al": 8.8}}, "structure": {"cell": {"a": 3.234, "b": 12.514, "c": 7.277}, "sites": [["Hf", "2a", 0, 0, 0], ["Hf", "4d", 0, 0.1952, 0.4051], ["Ni", "2a", 0, 0, 0.602], ["Ir", "4e", 0.5, 0.1689, 0.099], ["Ga", "2b", 0.5, 0, 0.3443], ["Al", "4e", 0.5, 0.1272, 0.7319]], "relaxed_in": "r²SCAN", "starting_structure": "a calculated one from the Open Quantum Materials Database"}, "ground_state": {"method": "r²SCAN", "program": "our DFT code", "energy_above_hull_meV_per_atom": 10, "magnetic_order": "none"}, "run_times": {"this_property": ["Our DFT code, r²SCAN single point with Bader charges (9 atoms, 600 k-points): 72 s on 4 vCPUs (AMD EPYC)."]}}